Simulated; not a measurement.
{"formula": "Cu3VTeS3", "space_group": "R3m", "property": "lattice thermal conductivity", "of": {"temperature_K": 300}, "method": {"name": "the phonons' Boltzmann equation with three-phonon, four-phonon and isotope scattering, and wave-like tunnelling between branches, on forces from r²SCAN", "program": "The DFT code, phono3py 4.13 and FourPhonon 1.3, with our own scripts for the force constants", "known_error": "In our test of r²SCAN near 300 K on 44 crystals that are bonded in three dimensions, it lay typically 13% above single crystals' measured values and 50% above polycrystals', and one in ten was off by a factor of 2."}, "notes": ["Te and S are ordered here on sites with like surroundings, over which a real sample may mix them at random. The conductivity is the ordered model's. Scattering by disorder is left out, so the disordered alloy's may be several times lower, above all where it mixes unlike masses.", "The conductivity is a mean over directions, for the perfect lattice as it is at 0 K, whether or not that survives to this temperature.", "The force constants were fitted to the forces in 170 randomly displaced supercells, with Born charges found by perturbation theory with r²SCAN.", "The strongest bonds set the cubic forces' share, which says little of a loosely held atom.", "The carriers' medians are weighted by the heat that each mode carries, and that of the free path needn't be the product of the other two. These medians follow whichever modes still carry the heat, so more scattering can raise them.", "Branches are counted from the lowest at each wavevector.", "The phonons' mesh has 1,701 wavevectors, and a listed mode's share of the heat is that of all its equivalent wavevectors together. The modes nearest Γ also stand for the longer waves that the mesh misses, so their shares, and those of the lowest frequencies, depend on the mesh.", "Tunnelling between branches is in the conductivity, and is left out of the shares of the heat and of the medians.", "The grains' walls are taken to scatter every phonon. The values by axis within one grain include tunnelling.", "Wavevectors q are in the reciprocal axes of the conventional cell.", "The values leave out spin–orbit coupling.", "The remaining notes are on the crystal's structure and ground state.", "r²SCAN puts Cu's and Ag's filled d levels too high, so such a compound's gap is typically 0.6 to 1.1 eV too narrow, and can close."], "values": {"conductivity_W_per_m_K": 7.9, "conductivity_by_axis_W_per_m_K": {"a": 7.7, "b": 7.7, "c": 8.2}, "isotopically_pure_conductivity_W_per_m_K": 8.1, "conductivity_in_100_nm_grains_W_per_m_K": 3.6, "conductivity_by_axis_within_one_100_nm_grain_W_per_m_K": {"a": 3.6, "b": 3.6, "c": 3.7}, "frequency_below_which_heat_is_carried_in_100_nm_grains_cm-1": {"50%": 51, "90%": 78}, "percent_of_heat_by_the_lowest_three_branches_in_100_nm_grains": 90, "lattice_thermal_diffusivity_mm2_per_s": 4.4, "isochoric_heat_capacity_MJ_per_m3_K": 1.79, "heat_carriers": {"median_free_path_nm": 110, "median_speed_km_per_s": 2.1, "median_lifetime_ps": 50, "percent_of_heat_capacity_that_carries_half_the_heat": 1.0}, "frequency_below_which_heat_is_carried_cm-1": {"50%": 43, "90%": 67}, "percent_of_heat_by_frequency_cm-1": {"0 to 20": 13, "20 to 30": 18, "30 to 40": 13, "40 to 50": 21, "50 to 60": 19, "60 to 70": 9, "70 to 80": 4, "over 80": 4}, "percent_of_heat_by_branch": {"1": 33, "2": 33, "3": 29, "4": 2, "5": 1, "6": 1, "7 to 24": 1}, "modes_that_carry_the_most_heat": [{"branch": 3, "at": "q = (1/9, 0, 0)", "equivalent_wavevectors": 6, "frequency_cm-1": 22, "speed_km_per_s": 4.0, "lifetime_ps": 120, "percent_of_heat": 3.9}, {"branch": 2, "at": "q = (1/9, 0, 0)", "equivalent_wavevectors": 6, "frequency_cm-1": 14, "speed_km_per_s": 2.6, "lifetime_ps": 220, "percent_of_heat": 3.0}, {"branch": 1, "at": "q = (1/9, 0, 0)", "equivalent_wavevectors": 6, "frequency_cm-1": 13, "speed_km_per_s": 2.3, "lifetime_ps": 270, "percent_of_heat": 2.9}, {"branch": 3, "at": "q = (0, 0, 1/7)", "equivalent_wavevectors": 2, "frequency_cm-1": 21, "speed_km_per_s": 4.0, "lifetime_ps": 240, "percent_of_heat": 2.7}, {"branch": 3, "at": "q = (1/9, 1/9, 1/7)", "equivalent_wavevectors": 12, "frequency_cm-1": 44, "speed_km_per_s": 3.7, "lifetime_ps": 46, "percent_of_heat": 1.8}, {"branch": 1, "at": "q = (1/9, 1/9, 1/7)", "equivalent_wavevectors": 12, "frequency_cm-1": 24, "speed_km_per_s": 2.1, "lifetime_ps": 130, "percent_of_heat": 1.8}, {"branch": 1, "at": "q = (1/9, 0, 1/7)", "equivalent_wavevectors": 6, "frequency_cm-1": 16, "speed_km_per_s": 2.1, "lifetime_ps": 180, "percent_of_heat": 1.4}, {"branch": 2, "at": "q = (1/9, 1/9, 1/7)", "equivalent_wavevectors": 12, "frequency_cm-1": 26, "speed_km_per_s": 2.4, "lifetime_ps": 88, "percent_of_heat": 1.4}], "heat_capacity_weighted_anharmonic_linewidth_percent_of_frequency": 1.6, "cubic_forces_at_classical_thermal_displacements_percent_of_harmonic": 20, "four_phonon_percent_of_heat_carrying_phonons_scattering": 12, "tunnelling_percent_of_conductivity": 1}, "structure": {"cell": {"a": 7.944, "c": 9.149}, "sites": [["Cu", "9b", 0.1622, 0.8378, 0], ["V", "3a", 0, 0, 0.1691], ["Te", "3a", 0, 0, 0.448], ["S", "9b", 0.1829, 0.8171, 0.7537]], "relaxed_in": "r²SCAN", "starting_structure": "a calculated one, made by putting other elements into a structure from the Materials Project or the Crystallography Open Database and relaxing it with the learned potential PET-OMat"}, "ground_state": {"method": "r²SCAN", "program": "dft", "energy_above_hull_meV_per_atom": 0, "magnetic_order": "none"}, "notes_on_the_results": {"notes": ["The conductivity would be 15% higher without four-phonon scattering, and 1% lower in the relaxation-time approximation.", "Our own correction for the longest sound waves, which phono3py's mesh samples poorly, gives 10% of the conductivity.", "By the fitted force constants, the lowest optical mode at Γ is 83 cm⁻¹, with 63% of its kinetic energy on Cu, 25% on Te and 12% on S; and the lowest mode of the waves that double the cell, at q = (0, 1/2, 1), is 47 cm⁻¹, with 55% of its kinetic energy on Cu, 31% on Te and 14% on S. A mode can be low because its atoms are heavy, so these shares needn't show which atom is held most loosely.", "A separate calculation of its harmonic spectrum, by frozen waves, found no imaginary mode at its own wavevectors."]}, "run_times": {"this_property": ["Drawing of randomly displaced supercells: 1 s on 4 vCPUs (AMD EPYC).", "r²SCAN single point, 58 runs: from 8 s (40 atoms, 9 k-points) to 32 s (32 atoms, 18 k-points) on 16 vCPUs (AMD EPYC), summing to 12 min.", "r²SCAN single point, 116 runs: from 14 s (24 atoms, 2×2×2 k-mesh) to 39 s (40 atoms, 2×2×2 k-mesh) on 4 vCPUs (AMD EPYC), summing to 52 min.", "r²SCAN DFPT permittivity and Born charges with their ground state (8 atoms, 128 k-points, further k-points of its own for the field's response): 13 s on 16 vCPUs (AMD EPYC).", "phono3py and FourPhonon, phonon Boltzmann transport with three-phonon scattering and randomly sampled four-phonon processes, after a fit of force constants to given forces (8 atoms, 1,701 three-phonon q-points): 2.2 min on 16 vCPUs (AMD EPYC).", "Together these used 7.4 vCPU-hours."]}}